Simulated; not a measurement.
{"formula": "TcRu3", "space_group": "P6_3/mmc", "property": "orbital make-up of the electronic states", "method": {"name": "r²SCAN, with Löwdin's projections of the states", "program": "our DFT code", "known_error": "In our tests on 61 crystals, our DFT code and VASP agreed within 0.05 eV on a centre and 1 point on a share nine times in ten, but another choice of orbitals often changes a share by 10 to 60% of itself, and typically moves a centre by 0.1 eV, or by 0.3 for an early metal's d and 0.7 for a metal's p."}, "notes": ["Our DFT code projects the states on free atoms' orbitals, made orthogonal by Löwdin's method, and our own script averages over energy, so counts and shares are approximate.", "A shell's centre is the mean energy of the middle 80% of its filled states, over all its element's atoms, and its marks are the means around their 10% and 90% points. Its count includes its share of the bonds, so a formally empty shell has one too.", "Energies are from the Fermi level, and states are counted down to −12 eV. A shell may have gaps between its marks, so its centre is a mean and needn't be a level. Weight in a distant band can pull a mark far out, and the centre too.", "Densities of states are of both spins, and are converged to about 5%, except beside narrow peaks and in dips. Those at the Fermi level are averaged over about 0.1 eV, so beside a steep edge they take in its tail.", "The rest of the states lies in shells that aren't named, such as most elements' outer s, or in no orbital, as between the atoms. Most metals' empty p shells aren't projected on, so their neighbours' counts and shares take in part of that weight."], "values": {"filled_shells": {"Tc 4d": {"electrons_per_atom": 5.9, "centre_eV": -3.06, "lower_mark_eV": -5.6, "upper_mark_eV": -0.8}, "Ru 4d": {"electrons_per_atom": 7.2, "centre_eV": -3.12, "lower_mark_eV": -5.6, "upper_mark_eV": -0.8}}, "states_at_the_fermi_level_per_eV_per_atom": 0.73, "mean_states_per_eV_per_atom_in_ranges_from_the_fermi_level": {"−1.5 to 0 eV": 1.07, "−0.3 to 0 eV": 0.74, "0 to 0.3 eV": 0.69, "0 to 1.5 eV": 0.86}, "shares_at_the_fermi_level_percent": {"Ru 4d": 70, "Tc 4d": 21, "the rest": 9}, "states_at_the_fermi_level_per_eV_per_atom_of_its_element": {"Tc 4d": 0.6, "Ru 4d": 0.69}}, "structure": {"cell": {"a": 5.428, "c": 4.277}, "sites": [["Tc", "2c", "1/3", "2/3", 0.25], ["Ru", "6h", 0.8325, 0.665, 0.25]], "relaxed_in": "r²SCAN", "starting_structure": "a calculated one from the Materials Project"}, "ground_state": {"method": "r²SCAN", "program": "our DFT code", "energy_above_hull_meV_per_atom": 0, "magnetic_order": "none"}, "notes_on_the_results": {"notes": ["Within 1.5 eV of the Fermi level the density of states, per eV and atom and averaged over about 0.1 eV, is highest (1.50) at −1.45 eV. Within 1.5 eV of the Fermi level it is lowest (0.60) at +0.45 eV."]}, "run_times": {"this_property": ["Our DFT code, r²SCAN single point with density of states (8 atoms, 8×8×8 k-mesh, 2,940-point k-mesh for the density of states): 50 s on 4 vCPUs (Intel Xeon)."]}}